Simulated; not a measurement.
{"formula": "C8H12CuN6O8", "space_group": "P2_1/c", "property": "relaxed structure and formation energy", "method": {"name": "r²SCAN+rVV10", "program": "dft", "known_error": "On molecular and organic crystals with hydrogen in our tests, none with a Hubbard U, it put 14 formation energies 0.1 eV per atom below their measured enthalpies, and made volumes 5% too small, on average. Its competing phases and elements may have used any of our builds. Put on one zero, their energies agreed within 0.13 meV per atom in nine of ten, but about one magnetic run in fifty ended in another state."}, "notes": ["The hull is built from a list of measured and predicted phases of these elements, in the same method. Most of those were relaxed by a learned potential and then loosely by DFT, which in a few left the potential's cell as it was.", "In our tests the cohesive energies of 22 transition metals missed by 0.4 eV per atom on average, and a compound carries its elements' errors in proportion.", "The formation energy leaves out zero-point energy, which matters with so much hydrogen.", "The cohesive energy is relative to free atoms, and not to free molecules.", "An organic compound can lie far above the hull and still keep, since its bonds change only over high barriers.", "The groups are judged by their atoms' distances, and leave out bonds to metals.", "A label such as C1 counts that element's sites, in the structure's order.", "The formation energy is relative to fcc Cu, graphite, O₂ molecules, N₂ molecules and H₂ molecules.", "Our list of phases has no other structure of this formula, so none was compared.", "r²SCAN binds monovalent Cu in oxides too weakly against divalent Cu and the metal, by about 0.1 eV for each Cu atom in our test against measurement. So it makes Cu₂O unstable against CuO and Cu, though the real one is stable.", "Without a U, the gap in r²SCAN+rVV10 of a compound with moments on an open d shell can be several times too narrow.", "r²SCAN+rVV10 can choose the wrong magnetic order, or give one to a crystal that really has none."], "caution": "Some of these results are doubtful; see the notes after them.", "values": {"formation_energy_eV_per_atom": -0.303, "energy_above_hull_meV_per_atom": 413, "cohesive_energy_eV_per_atom": 4.46, "band_gap_eV": 1.97, "gap_is_direct": false, "least_direct_gap_eV": 2.0, "density_g_per_cm3": 1.98, "volume_Å3_per_atom": 9.2, "magnetic_order": "antiferromagnetic", "kind_of_order_is_decided_in_this_method": false, "net_moment_μB_per_formula_unit": 0.0, "covalent_groups_of_non_metals_per_formula_unit": {"C4H4N2": 2, "H2O": 2, "NO3": 2}, "dimensions_of_bonding": 0, "is_polar": false, "nearest_neighbours_Å": {"O–H": 1.0, "C–H": 1.08, "O–N": 1.25, "C–N": 1.32, "Cu–O": 1.97}, "neighbours": {"Cu": "4 O (2 at 1.97 and 2 at 2.38 Å) and 2 N at 1.98 Å [CuO₄N₂ octahedron, uneven bonds]", "C1": "1 H at 1.08 Å and 2 N at 1.32 and 1.34 Å (N–C–N 124°)", "C2 and C3": "1 H at 1.08 Å, 1 N at 1.34 Å and 1 C at 1.38 Å (N–C–C 121 to 122°)", "C4": "1 H at 1.08 Å and 2 C at 1.38 Å (C–C–C 117°)", "O1": "2 H at 1.00 and 1.01 Å (104° apart) and 1 Cu at 1.97 Å", "O2 and O3": "1 N at 1.25 to 1.26 Å", "O4": "1 N at 1.25 Å and 1 Cu at 2.38 Å (N–O–Cu 121°)", "N1": "2 C at 1.32 and 1.34 Å (118° apart)", "N2": "2 C at 1.34 Å (118° apart) and 1 Cu at 1.98 Å", "N3": "3 O (2 at 1.25 and 1 at 1.26 Å)", "H1": "1 O at 1.01 Å, facing 1 N at 1.70 Å (O–H···N 174°)", "H2, H4, H5 and H6": "1 C at 1.08 Å", "H3": "1 O at 1.00 Å, facing 1 O at 1.65 Å (O–H···O 178°)"}, "lowest_mixture_of_other_formulas": [{"formula": "NH4HCO3", "space_group": "Pccn", "share_of_atoms": 0.571, "formation_energy_eV_per_atom": -0.965, "structure_is_from": "the Materials Project"}, {"formula": "C3H3O3N3", "space_group": "C2/c", "share_of_atoms": 0.229, "formation_energy_eV_per_atom": -0.711, "structure_is_from": "the Materials Project"}, {"formula": "C", "share_of_atoms": 0.114}, {"formula": "N2", "space_group": "P4_2/mnm", "share_of_atoms": 0.057, "formation_energy_eV_per_atom": -0.047, "structure_is_from": "the Materials Project"}, {"formula": "Cu", "share_of_atoms": 0.029}], "energy_above_that_mixture_meV_per_atom": 413}, "structure": {"cell": {"a": 7.215, "b": 13.98, "c": 7.082, "beta": 115.58}, "sites": [["Cu", "2a", 0, 0, 0], ["C", "4e", 0.029, 0.1967, 0.8875], ["C", "4e", 0.3133, 0.2168, 0.4331], ["C", "4e", 0.3406, 0.1194, 0.0216], ["C", "4e", 0.4362, 0.2031, 0.0082], ["O", "4e", 0.1311, 0.5759, 0.3572], ["O", "4e", 0.2452, 0.0187, 0.6012], ["O", "4e", 0.2657, 0.6316, 0.0331], ["O", "4e", 0.2905, 0.522, 0.8277], ["N", "4e", 0.1096, 0.2207, 0.3693], ["N", "4e", 0.1374, 0.1168, 0.9636], ["N", "4e", 0.2673, 0.5457, 0.9871], ["H", "4e", 0.0398, 0.6273, 0.2642], ["H", "4e", 0.1351, 0.6927, 0.6608], ["H", "4e", 0.1746, 0.5387, 0.2629], ["H", "4e", 0.3762, 0.1475, 0.4242], ["H", "4e", 0.4249, 0.0538, 0.084], ["H", "4e", 0.4, 0.7053, 0.4432]], "relaxed_in": "r²SCAN+rVV10", "before_relaxation": {"source": "a measured one from the Crystallography Open Database", "space_group": "P2_1/c", "cell": {"a": 7.536, "b": 14.105, "c": 7.166, "beta": 114.32}, "sites": [["Cu", "2a", 0, 0, 0], ["C", "4e", 0.0413, 0.1962, 0.8916], ["C", "4e", 0.3147, 0.2199, 0.4443], ["C", "4e", 0.3329, 0.1179, 0.0257], ["C", "4e", 0.4285, 0.2001, 0.0176], ["O", "4e", 0.117, 0.577, 0.3502], ["O", "4e", 0.2541, 0.0115, 0.6024], ["O", "4e", 0.2676, 0.6351, 0.0284], ["O", "4e", 0.2808, 0.526, 0.8227], ["N", "4e", 0.1213, 0.2221, 0.378], ["N", "4e", 0.1397, 0.1162, 0.9658], ["N", "4e", 0.2672, 0.5499, 0.9848], ["H", "4e", 0.033, 0.617, 0.28], ["H", "4e", 0.087, 0.696, 0.65], ["H", "4e", 0.142, 0.547, 0.263], ["H", "4e", 0.375, 0.165, 0.443], ["H", "4e", 0.385, 0.063, 0.059], ["H", "4e", 0.451, 0.695, 0.452]]}}, "measured": ["Measured at 296 K: a = 7.536 Å, b = 14.105 Å, c = 7.166 Å and β = 114.32° (Yasui et al., Acta Crystallographica B, 2001; COD 2103680). The relaxed volume is 7.2% smaller. In the measured cell, the relaxed fractional coordinates put every atom but H within 0.12 Å of its measured place, and every H within 0.40 Å. A measured place of H is often rough, above all where it was found with X-rays, which hardly see H and put it too near the atom that it is bonded to."], "notes_on_the_results": {"notes": ["DFT reaches this structure both by itself and after a learned potential has taken the relaxation's first steps. No distortion of lower symmetry was looked for, except any that an order of spins or orbitals brings, so the crystal may be unstable against one.", "Its volume ends 7% smaller than in the measured structure from which it began. The calculation leaves out thermal and zero-point expansion.", "Through its 4 O, Cu shares corners with 2 N. Through its 3 O, N3 shares a corner with 1 Cu. That count leaves out C.", "The strongest bonds, judged by their lengths, form separate CuC₈O₈N₆H₁₂ groups, and the shortest contact between those is O–H at 1.65 Å. Between atoms other than H it is O–O at 2.65 Å.", "The magnetic order is undecided, since the lowest states are too close to rank with confidence. The spins lie 7.1 Å or more apart and hardly couple, so they would be paramagnetic at all but the lowest temperatures.", "The gap depends on the order: in r²SCAN+rVV10 and on the same k-points, another state, with a net moment of 1.0 μB per formula unit, has a gap that is 0.06 eV narrower.", "The band gap is indirect, from the zone-boundary point k = (0, 0.5, 0.5) to the zone-boundary point k = (0.5, 0.5, −0.5). The least direct gap lies at the zone-boundary point k = (0.5, 0, 0). Here k is in the reciprocal axes of the conventional cell."]}, "run_times": {"relaxation_and_ground_state": ["The learned potential PET-MAD, first guess at the structure, which DFT may not use (70 atoms): 27 s on 4 vCPUs (AMD EPYC).", "r²SCAN+rVV10 single point, 15 runs: from 8 s (70 atoms, 12 k-points, light settings) to 37 s (140 atoms, 8 k-points, spin-polarised, light settings) on 16 vCPUs (Intel Xeon), summing to 5.3 min.", "r²SCAN+rVV10 relaxation, 4 runs (70 atoms, spin-polarised): from 54 s (12 k-points, 9 steps) to 95 s (18 k-points, 12 steps) on 16 vCPUs (Intel Xeon), summing to 4.6 min.", "r²SCAN+rVV10 single point with band energies, 2 runs (70 atoms, 60 k-points, spin-polarised): 2.8 min (bands at 74 k-points) and 3.0 min (bands at 102 k-points) on 16 vCPUs (Intel Xeon).", "Together these used 4.2 vCPU-hours."]}}